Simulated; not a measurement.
{"formula": "MnPdO6", "space_group": "P1", "property": "refractive index and optical absorption", "method": {"name": "r²SCAN+rVV10 by independent particles, moved to HSE06's gap, without excitons, local fields, phonons or spin–orbit coupling", "program": "dft", "known_error": "We have no test on magnets, and in our tests on 54 other crystals with direct gaps over 1.2 eV, it missed the refractive index measured below the gap by 3% on average."}, "notes": ["The onsets share the error of HSE06's gap. In our tests on 44 magnetic insulators of 3d metals, HSE06 missed the measured gap, mostly an edge of absorption, by 0.7 eV on average, and was usually too wide.", "The remaining notes are on the crystal's structure and ground state.", "Without a U, the gap in r²SCAN+rVV10 of a compound with moments on an open d shell can be several times too narrow.", "r²SCAN+rVV10 can choose the wrong magnetic order, or give one to a crystal that really has none."], "caution": "Some of these results are doubtful; see the notes after them.", "values": {"refractive_index_at_long_wavelengths": 3.03, "electronic_permittivity": 9.2, "refractive_index_at_589_nm": 4.07, "refractive_index_at_589_nm_by_polarisation": {"at 37° from a": 3.66, "at 42° from c": 3.84, "at 56° from b": 4.65}, "birefringence_at_long_wavelengths": 0.609, "birefringence_at_589_nm": 0.988, "abbe_number": null, "onset_of_direct_absorption_at_1_per_μm_eV": 1.98, "onset_above_band_gap_eV": 0.03, "onset_of_direct_absorption_at_10_per_μm_eV": 2.12, "direct_absorption_at_589_nm_per_μm": 9.3, "efficiency_of_an_ideal_solar_cell_0.5_μm_thick_by_direct_absorption_percent": 22.8}, "structure": {"cell": {"a": 4.582, "b": 4.901, "c": 4.92, "alpha": 117.4, "beta": 100.11, "gamma": 100.8}, "sites": [["Mn", "1a", 0, 0, 0], ["Pd", "1a", 0.9627, 0.6265, 0.3496], ["O", "1a", 0.1766, 0.0289, 0.3879], ["O", "1a", 0.1936, 0.7324, 0.7819], ["O", "1a", 0.2181, 0.3666, 0.1082], ["O", "1a", 0.7295, 0.857, 0.6307], ["O", "1a", 0.7339, 0.5715, 0.9537], ["O", "1a", 0.7526, 0.1779, 0.2463]], "relaxed_in": "r²SCAN+rVV10", "starting_structure": "a calculated one from the Open Quantum Materials Database"}, "ground_state": {"method": "r²SCAN+rVV10", "program": "dft", "energy_above_hull_meV_per_atom": 578, "magnetic_order": "antiferromagnetic"}, "notes_on_the_results": {"notes": ["Every transition is moved up by 1.14 eV, which makes the least direct gap 1.98 eV, as in HSE06. The band gap in HSE06 is 1.95 eV, and without phonons nothing is absorbed between the two.", "The transition across r²SCAN+rVV10's least direct gap is weak: its Kane energy 2|p|²/m is 0.07 eV, as a mean over polarisations. No transition at that point up to 3.0 eV higher has a mean Kane energy of 1 eV.", "The polarisations' onsets lie close together: their spread, from where one reaches 1 per μm to where all do, is 0.03 eV.", "Up to 9 eV, the mean ε₂, smoothed, has peaks of 12 at 2.6 eV and 9.5 at 4.3 eV.", "Light of 589 nm lies above the direct gap, so the index there is the real part of a complex one, which we haven't tested and which can change fast with the wavelength. The mean index rises by 0.3020 from 656 to 486 nm, for an Abbe number of 10.2, which doesn't count, since the crystal absorbs at or near those wavelengths.", "Sunlight (AM1.5G) offers 15.8 mA/cm² above the band gap of 1.95 eV, of which a film 500 nm thick on a mirror, with no reflection at its front, absorbs 15.0. With only the radiative loss of a perfect absorber with that gap, a film's efficiency would be 22.8%. That is as uncertain as the absorption near the edge.", "The shift exceeds the gap that it corrects, so the strength of the absorption near the edge is uncertain. Where that absorption is strong, the index is uncertain too, even at long wavelengths. In a magnet one shift for all transitions is crude, and those within an ion's own shell, which colour many such crystals, are missing. Local fields would lower the index and the absorption most for light polarised perpendicular to its layers. In our tests on four layered semiconductors, that index less the one within the layers was 0.2 to 0.6 too high, so a large birefringence may be half the real one, and a small one many times too small or of the wrong sign.", "The remaining notes are on the crystal's structure and ground state.", "The crystal's relaxation began in space group C2 with 8 atoms in the primitive cell, and didn't keep that symmetry.", "Started from a learned potential's guess instead, DFT relaxes the crystal into another form, with space group P1 and 11.27 Å³ per atom, which is 10 meV per atom lower, and which the energy above the hull doesn't count."]}, "run_times": {"this_property": ["HSE06 single point with band energies (16 atoms, 50 k-points, bands at 9 k-points, spin-polarised): 2.1 min on 16 vCPUs (AMD EPYC).", "r²SCAN+rVV10 single point with independent-particle optics, 2 runs (16 atoms, 224 k-points, spin-polarised): 2.2 min (1 k-point for the optics, 41 empty bands) and 16 min (63 empty bands) on 16 vCPUs (AMD EPYC).", "Together these used 5.4 vCPU-hours."]}}